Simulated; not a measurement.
{"subject": "A step of wet etching: the Si–Ge bond of Si(GeH₃)(OH)₂–GeH₃, attacked in water by F⁻, with 4 further water molecules", "context": "The cluster is a free molecule that stands for one site of SiGe, with no lattice to hold it. The etchant is met in ammonium fluoride and buffered HF. Clusters and etchants are crossed systematically, so this needn't be a workable etch, and one step's rate isn't a film's etch rate.", "cluster_smiles": "O[Si:1](O)([GeH3])[GeH3:2]", "etchant_smiles": "[F-:3]", "numbered_atoms": "1 is the centre, 2 leaves it, and 3 or an atom like it attacks. Protons on N, O, S and halogens are free to move, so the names are of the starting forms.", "total_charge": -1, "method": {"search": "A learned potential (OrbMol-v2), with a correction for the solvent that we fitted to DFT, searched at random for the complexes, intermediates and saddles, with protons passing directly or by way of the other molecules. It kept only paths on which the named etchant breaks the named bond, though a water may bind the centre too, and which leave the cluster's other bonds whole. So an attack by another of the molecules, on another bond or on a capping group may be faster. Most of that search ran on a quicker network that we taught to copy the potential, which then refined the lowest. All structures are closed shells, so no path by way of radicals, or of the solid's own electrons and holes, was searched.", "structures_and_vibrations": "B3LYP-D4 in PySCF, in a C-PCM continuum of water with SMD's radii (but at least 2 Å for metals), then converged the lowest candidates, followed each saddle downhill to both its ends by relaxations in short steps, and gave the vibrations, by differences of its forces. Its basis is def2-SVP on H to F, and def2-TZVP on heavier atoms without the main groups' f functions, with diffuse functions on N, chalcogens and halogens. Every structure, vibration and energy here is from DFT or beyond. ", "energies": "Final energies are single points by PySCF, in the def2-TZVPD basis with density fitting, in SMD's continuum of water at 25 °C, with SMD18's radii for Br and I and at least 2 Å for each metal. Elements past Kr have def2's scalar-relativistic core potentials, and there is no other relativity, no spin–orbit coupling and no counterpoise correction. The second continuum is C-PCM, with 1.2 times the van der Waals radii (1.32 Å for H, and at least 2.4 Å for metals) and no surface tensions. The values in a vacuum are on the same structures. There most ions with two or more negative charges don't bind their last electrons, which only the basis holds in. CCSD(T) is a composite estimate of its basis limit in a vacuum, with ωB97M-V's solvation energy added: Hartree–Fock in quadruple zeta, MP2's correlation extrapolated from triple and quadruple zeta (both by PySCF), and Psi4's DLPNO-CCSD(T) less its local MP2 in triple zeta, with its normal cut-offs, but for a tight one on pairs and looser ones on triples. The bases are jun-cc-pV(n+d)Z for H, B to F and Al to Cl, cc-pwCVnZ for the d block, and aug-cc-pwCVnZ less its highest diffuse shell for the heavier p block, with core potentials from Cu on. The d block's outer cores and the heavier p block's d shells are correlated, and other cores are frozen. On 14 small reactions of ours, the local approximation was 0.014 eV (0.6% of their mean size) from canonical CCSD(T) on average, and at most 0.04 eV (3%), and bound every complex a little too weakly.", "charges_and_bond_orders": "Charges, Wiberg's bond orders (both in intrinsic atomic orbitals) and frontier levels are ωB97M-V's in SMD. Atoms are numbered by their lines in that point's own structure, and angles are in degrees.", "free_energies": "A free energy adds to each method's energy the zero-point and thermal terms of a rigid rotor and harmonic oscillator, with Grimme's free-rotor entropy for soft modes, at 1 mol/L. Each state is the lowest arrangement that was found for it, with no symmetry number or entropy of conformers, so values are for one bond. Changes of conformer and of hydrogen bonds, the moves of protons away from an intermediate's centre or within the reactants' and products' complexes, and a metal's uptake of water are all taken to be fast.", "barriers_and_rates": "The barrier is the largest rise in free energy along the path, from the separate reactants, their complex, or any intermediate that is reached before that rise's top. B3LYP-D4, with estimated thermal terms, judges which minima off the path are so reached. But where such a minimum seemed deep enough to raise the barrier, and its way in lay within about 30 kJ/mol of that top, ωB97M-V at 25 °C settles it for all methods. Every method's barrier is along the path that is lowest by ωB97M-V, which needn't be its own lowest. Rates are Eyring's, with no tunnelling or recrossing. The continuum is that of pure water at 25 °C at every temperature, which is a rough stand-in for a hot or concentrated bath, and its own entropy is counted in the energy. Bringing molecules together costs a gas's entropy here, so a barrier from the separate reactants probably grows too fast with temperature, by roughly 15 kJ/mol in 100 K, and these rates give no reliable activation energy."}, "known_errors": "These calculations missed their check against measurements, in every method. On 31 measured rates of molecules in water, ωB97M-V's barriers are 13 kJ/mol (17%) off on average, which is over a hundredfold in rate. It orders 49 of 53 clearly different pairs of molecules' rates rightly, but its differences are about as far off as the measured ones are large. Against 19 etch rates of Si, Ge and their compounds, each taken as one site's barrier, it's 27 kJ/mol (30%) off, and orders only 16 of 21 clear pairs rightly, so it doesn't predict selectivities. Its 22 activation energies are 30 kJ/mol (51%) too low on average. No molecule tested an oxidation, fluoride's attack on Si, or any bond of Si or Ge but Si–O, and nothing tested HfO₂, ZrO₂, a low-k film or any III–V compound but AlN. For bonds of Ge, ωB97M-V rightly makes SiGe slower than Si in TMAH, but with a barrier 40 kJ/mol (46%) too high. That of Ge in H₂O₂ is 57 (83%) too high, which wrongly makes it slower than Si there, though it really etches far faster. In our own tests, three new searches in place of the one, with an earlier and less thorough way of following them up, moved 102 barriers by 4 kJ/mol (6%) on average, 13 of them by over 10, and by at most 26. Converging and vibrating the structures again in a triple-zeta basis on every atom moved 21 smaller cases' barriers by 1.2 kJ/mol (1.4%) on average, and by at most 4. The forces leave out the grid's response. Adding it, on a finer grid, moved 34 structures' free energies by 0.3 kJ/mol on average (0.4% of a typical barrier), and by at most 3.", "separate_reactants": {"about": "The zero of every level is the cluster alone at 1 mol/L, and the etchant together with its waters at 1 mol/L, each in the continuum. The etchant's waters are arranged as in a further search, for forms with fewer hydrogen bonds, whose softer vibrations lower the free energy. ", "cluster": {"centre": "Si2", "centre's_charge": 1.14, "centre's_neighbours": [{"atoms": "Si2–Ge5", "group": "GeH₃, which leaves", "length_ang": 2.399, "bond_order": 0.91, "charge": 0.15}, {"atoms": "Si2–O1", "group": "OH", "length_ang": 1.664, "bond_order": 0.75, "charge": -0.91, "hydrogen_bonds_accepted": 0, "angle_from_the_leaving_atom": 110}, {"atoms": "Si2–O3", "group": "OH", "length_ang": 1.664, "bond_order": 0.75, "charge": -0.91, "hydrogen_bonds_accepted": 0, "angle_from_the_leaving_atom": 110}, {"atoms": "Si2–Ge4", "group": "GeH₃", "length_ang": 2.386, "bond_order": 0.94, "charge": 0.19, "angle_from_the_leaving_atom": 115}], "highest_filled_eV": -9.09, "lowest_empty_eV": 0.843}, "etchant_with_its_waters": {"molecules": "F⁻ + 4 H₂O", "highest_filled_eV": -11.175, "imaginary_modes_counted_as_real_per_cm": ["52i", "10i"]}}, "mechanism": "associative: the centre takes a new group, and the bond breaks afterwards", "lowest_path_found": [{"point": "the reactants' complex", "molecules": "Ge₂SiH₈O₂ + F⁻ + 4 H₂O", "free_energy_at_25_C_kJ_per_mol": {"ωB97M-V": 29.0, "PBE0-D3(BJ)": 19.7, "r²SCAN-D4": 17.0, "LC-ωPBE-D3(BJ)": 32.7, "ωB97M-V in C-PCM": 19.7}, "energy_without_thermal_terms_by_ωB97M-V_kJ_per_mol": -57.4, "centre": "Si2", "centre's_charge": 1.16, "centre's_neighbours": [{"atoms": "Si2–Ge5", "group": "GeH₃, which leaves", "length_ang": 2.391, "bond_order": 0.93, "charge": 0.17}, {"atoms": "Si2–O1", "group": "OH", "length_ang": 1.649, "bond_order": 0.78, "charge": -0.94, "hydrogen_bonds_accepted": 0, "angle_from_the_leaving_atom": 106}, {"atoms": "Si2–O3", "group": "OH", "length_ang": 1.644, "bond_order": 0.79, "charge": -0.95, "hydrogen_bonds_accepted": 0, "angle_from_the_leaving_atom": 107}, {"atoms": "Si2–Ge4", "group": "GeH₃", "length_ang": 2.415, "bond_order": 0.88, "charge": 0.12, "angle_from_the_leaving_atom": 110}]}, {"point": "saddle 1", "what": "Between the two ends of its descents, Si2–F6 forms.", "unstable_mode_per_cm": "134i", "that_mode_mostly_changes": ["Si2–F6"], "free_energy_at_25_C_kJ_per_mol": {"ωB97M-V": 47.3, "PBE0-D3(BJ)": 51.8, "r²SCAN-D4": 41.7, "LC-ωPBE-D3(BJ)": 60.4, "ωB97M-V in C-PCM": 36.2}, "energy_without_thermal_terms_by_ωB97M-V_kJ_per_mol": -38.5, "centre": "Si2", "centre's_charge": 1.23, "centre's_neighbours": [{"atoms": "Si2–Ge5", "group": "GeH₃, which leaves", "length_ang": 2.433, "bond_order": 0.83, "charge": 0.08}, {"atoms": "Si2–O1", "group": "OH", "length_ang": 1.656, "bond_order": 0.76, "charge": -0.93, "hydrogen_bonds_accepted": 0, "angle_from_the_leaving_atom": 97}, {"atoms": "Si2–O3", "group": "OH", "length_ang": 1.677, "bond_order": 0.72, "charge": -0.91, "hydrogen_bonds_accepted": 0, "angle_from_the_leaving_atom": 95}, {"atoms": "Si2–Ge4", "group": "GeH₃", "length_ang": 2.399, "bond_order": 0.87, "charge": 0.13, "angle_from_the_leaving_atom": 102}, {"atoms": "Si2–F6", "group": "F", "length_ang": 2.164, "bond_order": 0.21, "charge": -0.65, "hydrogen_bonds_accepted": 2, "angle_from_the_leaving_atom": 176}]}, {"point": "intermediate 1", "what": "an adduct", "molecules": "Ge₂SiH₈O₂F⁻ + 4 H₂O", "free_energy_at_25_C_kJ_per_mol": {"ωB97M-V": 34.9, "PBE0-D3(BJ)": 39.5, "r²SCAN-D4": 29.4, "LC-ωPBE-D3(BJ)": 50.9, "ωB97M-V in C-PCM": 21.3}, "energy_without_thermal_terms_by_ωB97M-V_kJ_per_mol": -53.2, "centre": "Si2", "centre's_charge": 1.33, "centre's_neighbours": [{"atoms": "Si2–Ge5", "group": "GeH₃, which leaves", "length_ang": 2.511, "bond_order": 0.73, "charge": -0.01}, {"atoms": "Si2–O1", "group": "OH", "length_ang": 1.691, "bond_order": 0.7, "charge": -0.91, "hydrogen_bonds_accepted": 0, "angle_from_the_leaving_atom": 89}, {"atoms": "Si2–O3", "group": "OH", "length_ang": 1.688, "bond_order": 0.69, "charge": -0.9, "hydrogen_bonds_accepted": 1, "angle_from_the_leaving_atom": 89}, {"atoms": "Si2–Ge4", "group": "GeH₃", "length_ang": 2.42, "bond_order": 0.84, "charge": 0.07, "angle_from_the_leaving_atom": 93}, {"atoms": "Si2–F6", "group": "F", "length_ang": 1.787, "bond_order": 0.41, "charge": -0.64, "hydrogen_bonds_accepted": 1, "angle_from_the_leaving_atom": 178}]}, {"point": "saddle 2", "what": "Between the two ends of its descents, Si2–Ge5 breaks.", "unstable_mode_per_cm": "108i", "that_mode_mostly_changes": ["Si2–Ge5"], "free_energy_at_25_C_kJ_per_mol": {"ωB97M-V": 40.7, "PBE0-D3(BJ)": 45.1, "r²SCAN-D4": 35.9, "LC-ωPBE-D3(BJ)": 66.8, "ωB97M-V in C-PCM": 24.7}, "energy_without_thermal_terms_by_ωB97M-V_kJ_per_mol": -43.4, "centre": "Si2", "centre's_charge": 1.49, "centre's_neighbours": [{"atoms": "Si2–Ge5", "group": "GeH₃, which leaves", "length_ang": 3.037, "bond_order": 0.32, "charge": -0.29}, {"atoms": "Si2–O1", "group": "OH", "length_ang": 1.673, "bond_order": 0.7, "charge": -0.88, "hydrogen_bonds_accepted": 1, "angle_from_the_leaving_atom": 85}, {"atoms": "Si2–O3", "group": "OH", "length_ang": 1.656, "bond_order": 0.74, "charge": -0.9, "hydrogen_bonds_accepted": 1, "angle_from_the_leaving_atom": 80}, {"atoms": "Si2–Ge4", "group": "GeH₃", "length_ang": 2.375, "bond_order": 0.91, "charge": 0.16, "angle_from_the_leaving_atom": 82}, {"atoms": "Si2–F6", "group": "F", "length_ang": 1.671, "bond_order": 0.54, "charge": -0.63, "hydrogen_bonds_accepted": 0, "angle_from_the_leaving_atom": 178}]}, {"point": "intermediate 2", "what": "an intermediate with the bond broken and a new group on the centre", "molecules": "GeSiH₅O₂F + GeH₃⁻ + 4 H₂O", "free_energy_at_25_C_kJ_per_mol": {"ωB97M-V": 16.4, "PBE0-D3(BJ)": 19.3, "r²SCAN-D4": 9.2, "LC-ωPBE-D3(BJ)": 44.7, "ωB97M-V in C-PCM": 4.3}, "energy_without_thermal_terms_by_ωB97M-V_kJ_per_mol": -65.5, "centre": "Si2", "centre's_charge": 1.6, "centre's_neighbours": [{"atoms": "Si2–Ge5", "group": "GeH₃, which leaves", "length_ang": 4.126, "bond_order": 0, "charge": -0.36}, {"atoms": "Si2–O1", "group": "OH", "length_ang": 1.63, "bond_order": 0.79, "charge": -0.91, "hydrogen_bonds_accepted": 1, "angle_from_the_leaving_atom": 86}, {"atoms": "Si2–O3", "group": "OH", "length_ang": 1.642, "bond_order": 0.76, "charge": -0.9, "hydrogen_bonds_accepted": 1, "angle_from_the_leaving_atom": 49}, {"atoms": "Si2–Ge4", "group": "GeH₃", "length_ang": 2.376, "bond_order": 0.91, "charge": 0.15, "angle_from_the_leaving_atom": 88}, {"atoms": "Si2–F6", "group": "F", "length_ang": 1.627, "bond_order": 0.61, "charge": -0.59, "hydrogen_bonds_accepted": 0, "angle_from_the_leaving_atom": 151}]}, {"point": "saddle 3", "what": "Between the two ends of its descents, H24 moves from O3 to Ge5.", "unstable_mode_per_cm": "1360i", "that_mode_mostly_changes": ["O3–H24", "Ge5–H24"], "free_energy_at_25_C_kJ_per_mol": {"ωB97M-V": 31.9, "PBE0-D3(BJ)": 29.2, "r²SCAN-D4": 13.0, "LC-ωPBE-D3(BJ)": 51.5, "ωB97M-V in C-PCM": 16.5}, "energy_without_thermal_terms_by_ωB97M-V_kJ_per_mol": -40.0, "centre": "Si2", "centre's_charge": 1.6, "centre's_neighbours": [{"atoms": "Si2–Ge5", "group": "GeH₃, which leaves", "length_ang": 4.124, "bond_order": 0, "charge": -0.11}, {"atoms": "Si2–O1", "group": "OH", "length_ang": 1.65, "bond_order": 0.73, "charge": -0.91, "hydrogen_bonds_accepted": 1, "angle_from_the_leaving_atom": 117}, {"atoms": "Si2–O3", "group": "OH", "length_ang": 1.606, "bond_order": 0.88, "charge": -0.99, "hydrogen_bonds_accepted": 1, "angle_from_the_leaving_atom": 41}, {"atoms": "Si2–Ge4", "group": "GeH₃", "length_ang": 2.384, "bond_order": 0.88, "charge": 0.11, "angle_from_the_leaving_atom": 75}, {"atoms": "Si2–F6", "group": "F", "length_ang": 1.634, "bond_order": 0.6, "charge": -0.6, "hydrogen_bonds_accepted": 0, "angle_from_the_leaving_atom": 138}], "other_changing_bonds": [{"atoms": "O3–H24", "length_ang": 1.258, "bond_order": 0.37}, {"atoms": "Ge5–H24", "length_ang": 1.841, "bond_order": 0.56}], "other_imaginary_modes_counted_as_real_per_cm": ["34i"]}, {"point": "the products' complex", "molecules": "GeSiH₄O₂F⁻ + GeH₄ + 4 H₂O", "free_energy_at_25_C_kJ_per_mol": {"ωB97M-V": -55.0, "PBE0-D3(BJ)": -42.1, "r²SCAN-D4": -59.7, "LC-ωPBE-D3(BJ)": -40.8, "ωB97M-V in C-PCM": -66.6}, "energy_without_thermal_terms_by_ωB97M-V_kJ_per_mol": -131.5, "centre": "Si2", "centre's_charge": 1.58, "centre's_neighbours": [{"atoms": "Si2–Ge5", "group": "GeH₄, which leaves", "length_ang": 4.346, "bond_order": 0, "charge": 0.38}, {"atoms": "Si2–O1", "group": "O", "length_ang": 1.584, "bond_order": 0.99, "charge": -1.08, "hydrogen_bonds_accepted": 2}, {"atoms": "Si2–O3", "group": "OH", "length_ang": 1.648, "bond_order": 0.74, "charge": -0.95, "hydrogen_bonds_accepted": 0}, {"atoms": "Si2–Ge4", "group": "GeH₃", "length_ang": 2.388, "bond_order": 0.87, "charge": 0.09}, {"atoms": "Si2–F6", "group": "F", "length_ang": 1.651, "bond_order": 0.56, "charge": -0.61, "hydrogen_bonds_accepted": 0}]}], "barrier": {"at_25_C_kJ_per_mol": {"ωB97M-V": 47.3, "PBE0-D3(BJ)": 51.8, "r²SCAN-D4": 41.7, "LC-ωPBE-D3(BJ)": 66.8, "ωB97M-V in C-PCM": 36.2}, "range_over_the_methods_kJ_per_mol": 30.6, "that_range_as_percent_of_ωB97M-V's_barrier": 65, "by_ωB97M-V_it_runs": "from the separate reactants to saddle 1", "its_parts_by_ωB97M-V_kJ_per_mol": {"energy_in_a_vacuum": -127.8, "the_continuum": 89.3, "zero_point_energy": 16.5, "thermal_enthalpy": -7.6, "minus_T_times_entropy": 77.0}, "the_same_rise_by_the_structures'_B3LYP-D4_kJ_per_mol": 60.8}, "rates": [{"celsius": 25, "barrier_by_ωB97M-V_kJ_per_mol": 47.3, "log10_of_the_rate_per_second_with_1_mol_per_L_of_etchant": {"ωB97M-V": 4.5, "PBE0-D3(BJ)": 3.7, "r²SCAN-D4": 5.5, "LC-ωPBE-D3(BJ)": 1.1, "ωB97M-V in C-PCM": 6.5}, "log10_of_the_dilute_rate_constant_from_the_separate_reactants_by_ωB97M-V_L_per_mol_s": 4.5}, {"celsius": 80, "barrier_by_ωB97M-V_kJ_per_mol": 60.6, "log10_of_the_rate_per_second_with_1_mol_per_L_of_etchant": {"ωB97M-V": 3.9, "PBE0-D3(BJ)": 3.2, "r²SCAN-D4": 4.7, "LC-ωPBE-D3(BJ)": 1.0, "ωB97M-V in C-PCM": 5.5}}], "net_reaction": {"about": "That bond's reaction with the neutral reagent, between separate molecules in the continuum with no explicit water, each at 1 mol/L but for water, which is pure. Against eight measured equilibria, ωB97M-V's net reactions are 28 kJ/mol (109%) too favourable for the four in which HF replaces a borate's OH, and 6 (47%) off on average for the rest. Against the NBS tables (Wagman et al., J. Phys. Chem. Ref. Data 11, Suppl. 2, 1982), ωB97M-V in SMD hydrates a lone HF 14 kJ/mol (43%) too weakly, and a water 4 kJ/mol (16%) too strongly, which by itself makes the side with HF too high.", "smiles": "F + O[Si](O)([GeH3])[GeH3] >> O[Si](O)(F)[GeH3] + [GeH4]", "free_energy_at_25_C_kJ_per_mol": {"ωB97M-V": -146.1, "PBE0-D3(BJ)": -128.3, "r²SCAN-D4": -145.7, "LC-ωPBE-D3(BJ)": -135.7, "CCSD(T)": -141.7, "ωB97M-V in C-PCM": -146.4}, "energy_without_thermal_terms_by_ωB97M-V_kJ_per_mol": -138.9}, "starts_in_the_search": 9312, "series": ["Si–GeH₃, with OH or GeH₃ on the centre, in which what changes is the number of GeH₃ groups on the centre", "Si(GeH₃)–GeH₃, with H or OH on the centre, in which what changes is the number of OH groups on the centre", "Si(GeH₃)–GeH₃, with OH or F on the centre, in which what changes is the number of F groups on the centre", "M(OH)₂ with two M′H₃ groups, one of which leaves, in which what changes is the elements M and M′", "Si(GeH₃)(OH)₂–GeH₃ with each etchant"], "structures_ang": {"the separate cluster": ["O -1.335 -1.035 1.150", "Si -0.541 0.064 0.185", "O -1.574 1.255 -0.349", "Ge 1.015 1.164 1.622", "Ge 0.428 -1.064 -1.697", "H -1.884 -1.717 0.731", "H -2.167 1.060 -1.092", "H 0.290 1.842 2.804", "H 2.030 0.153 2.190", "H 1.793 2.245 0.845", "H 1.190 -0.071 -2.600", "H 1.421 -2.152 -1.238", "H -0.665 -1.744 -2.552"], "the reactants' complex": ["O 0.809 0.927 -1.642", "Si 1.307 -0.485 -0.950", "O 0.209 -1.701 -1.091", "Ge 1.874 -0.130 1.370", "Ge 3.246 -1.168 -2.171", "F -2.011 -1.590 0.099", "O -3.262 0.242 -1.231", "O -1.251 2.089 2.040", "O -1.349 2.159 -0.719", "O -1.882 -0.531 2.448", "H 0.010 1.405 -1.265", "H -0.671 -1.657 -0.591", "H 3.372 -0.443 1.604", "H 1.083 -1.039 2.339", "H 1.661 1.332 1.832", "H 4.363 -0.105 -2.082", "H 2.939 -1.396 -3.670", "H 3.822 -2.487 -1.608", "H -2.809 -0.507 -0.748", "H -3.268 -0.022 -2.163", "H -0.305 2.152 2.245", "H -1.477 1.138 2.212", "H -2.071 1.519 -0.937", "H -1.320 2.173 0.269", "H -1.923 -0.962 1.545", "H -1.096 -0.913 2.866"], "saddle 1": ["O 0.648 1.061 -0.801", "Si 1.142 -0.520 -0.837", "O 0.334 -1.597 -1.837", "Ge 2.225 -1.391 1.118", "Ge 3.023 -0.191 -2.345", "F -0.568 -0.924 0.426", "O -2.960 -0.565 -0.590", "O -0.943 2.297 1.061", "O -3.426 2.082 -0.153", "O -0.952 0.099 2.801", "H 0.020 1.387 -0.107", "H -0.459 -1.971 -1.420", "H 1.742 -2.817 1.479", "H 1.985 -0.513 2.371", "H 3.766 -1.487 0.951", "H 4.099 0.778 -1.774", "H 2.671 0.397 -3.744", "H 3.812 -1.496 -2.658", "H -2.049 -0.711 -0.219", "H -2.883 -0.772 -1.533", "H -0.975 1.639 1.791", "H -1.852 2.286 0.677", "H -3.330 1.112 -0.336", "H -4.177 2.152 0.456", "H -0.779 -0.368 1.942", "H -0.114 0.036 3.284"], "intermediate 1": ["O -0.755 1.901 -2.411", "Si -0.532 0.914 -1.057", "O 0.672 1.282 0.068", "Ge -1.911 -1.051 -0.748", "Ge -2.123 2.391 0.205", "F 0.616 -0.079 -1.999", "O 3.231 0.204 0.032", "O 1.974 -2.113 -0.738", "O 0.291 0.089 2.515", "O 0.600 -2.490 1.631", "H -0.267 1.599 -3.193", "H 1.575 0.906 -0.079", "H -2.318 -1.229 0.739", "H -1.345 -2.424 -1.203", "H -3.259 -0.882 -1.504", "H -3.584 2.461 -0.353", "H -2.359 2.034 1.710", "H -1.720 3.904 0.278", "H 2.932 -0.700 -0.236", "H 3.809 0.500 -0.687", "H 1.456 -2.286 0.086", "H 1.403 -1.520 -1.267", "H 1.017 0.366 3.094", "H 0.419 0.602 1.680", "H -0.297 -2.808 1.450", "H 0.475 -1.574 1.985"], "saddle 2": ["O -1.503 -0.503 -0.975", "Si -0.239 0.589 -1.061", "O 0.835 0.561 0.198", "Ge -0.496 2.589 -2.317", "Ge -1.822 2.169 0.993", "F 0.635 -0.323 -2.156", "O -0.017 -0.672 2.527", "O 1.767 -3.315 -0.229", "O 3.046 -0.927 -0.008", "O -0.714 -2.678 0.711", "H -2.247 -0.175 -0.446", "H 1.680 0.045 0.052", "H -1.993 2.812 -2.624", "H 0.264 2.605 -3.672", "H -0.003 3.798 -1.495", "H -3.141 3.056 0.902", "H -2.227 1.368 2.315", "H -0.910 3.254 1.712", "H 0.306 -0.156 1.752", "H -0.817 -0.194 2.802", "H 0.858 -3.130 0.126", "H 2.120 -4.022 0.332", "H 2.645 -1.831 -0.101", "H 3.540 -0.784 -0.829", "H -0.509 -2.073 1.462", "H -1.056 -2.064 0.028"], "intermediate 2": ["O 1.329 0.445 -1.160", "Si -0.071 0.530 -1.991", "O -1.161 -0.597 -1.506", "Ge -0.869 2.767 -1.936", "Ge -1.920 -0.072 1.648", "F 0.222 0.097 -3.532", "O 2.084 -1.838 -0.134", "O -0.126 -3.197 -1.123", "O 1.393 1.652 1.404", "O 1.651 -0.935 2.446", "H 1.391 1.340 0.473", "H 1.929 -1.631 0.820", "H -2.100 2.919 -2.848", "H 0.222 3.748 -2.406", "H -1.273 3.123 -0.494", "H -1.170 -0.975 2.741", "H -1.292 1.306 2.181", "H -3.268 0.066 2.493", "H 1.655 -0.449 -0.805", "H 1.342 -2.430 -0.401", "H -0.675 -3.646 -0.463", "H -0.592 -2.351 -1.304", "H 0.448 1.711 1.636", "H -1.506 -0.480 -0.557", "H 0.717 -1.114 2.659", "H 1.638 0.009 2.159"], "saddle 3": ["O -0.007 -0.694 1.973", "Si -1.333 -0.701 0.990", "O -1.480 0.605 0.066", "Ge -1.435 -2.727 -0.261", "Ge -0.774 0.408 -2.943", "F -2.546 -0.706 2.085", "O 2.239 1.269 -0.825", "O 2.264 -1.021 0.638", "O 0.311 2.614 0.586", "O 0.715 1.692 3.221", "H 0.511 2.453 1.534", "H 1.571 1.806 -0.324", "H -2.645 -2.748 -1.217", "H -1.532 -3.963 0.659", "H -0.158 -2.876 -1.116", "H -1.080 -0.914 -3.742", "H -1.313 1.480 -3.965", "H 0.777 0.532 -3.238", "H 0.870 -0.843 1.509", "H 1.797 1.058 -1.666", "H 2.291 -0.210 0.063", "H 2.155 -1.762 0.023", "H -0.394 1.946 0.392", "H -1.236 0.507 -1.164", "H 0.411 0.815 2.891", "H 0.021 1.983 3.832"], "the products' complex": ["O 1.593 0.853 -0.989", "Si 0.285 0.686 -1.867", "O -0.524 -0.733 -1.652", "Ge -1.246 2.510 -1.687", "Ge -2.824 -0.402 0.968", "F 0.677 0.670 -3.470", "O 3.112 -1.301 -0.753", "O 0.716 -2.505 -0.030", "O 1.322 1.094 1.623", "O 0.533 -1.365 2.488", "H 1.408 1.026 0.621", "H 3.709 -1.159 -0.004", "H -0.693 3.770 -2.397", "H -1.495 2.908 -0.216", "H -2.627 2.216 -2.316", "H -3.516 0.083 -0.317", "H -1.604 0.480 1.262", "H -2.388 -1.866 0.801", "H 2.589 -0.446 -0.843", "H 1.632 -2.225 -0.264", "H 0.602 -2.168 0.891", "H -0.112 -1.401 -1.037", "H 0.606 1.729 1.769", "H -3.819 -0.303 2.141", "H 1.242 -1.694 3.060", "H 0.823 -0.455 2.216"]}, "run_times": ["search by a learned potential (OrbMol-v2) plus a model of solvation (26 atoms): 705 s on 32 vCPUs (AMD EPYC).", "convergence of saddles, with the descents to their ends, by B3LYP-D4 in C-PCM water, in PySCF, 3 runs (26 atoms): 417 to 860 s each on 8 vCPUs (AMD EPYC).", "relaxation of the lowest candidates by B3LYP-D4 in C-PCM water, in PySCF, 4 runs (26 atoms): 391 to 438 s each on 8 vCPUs (AMD EPYC).", "vibrations by B3LYP-D4 in C-PCM water, in PySCF, 8 runs (13 to 26 atoms): 135 to 1,340 s each on 16 vCPUs (AMD EPYC, Intel Xeon).", "search by a learned potential (OrbMol-v2) plus a model of solvation, 2 runs (13 atoms): 92 to 417 s each on 16 vCPUs (AMD EPYC, Intel Xeon).", "relaxation of the lowest candidates by B3LYP-D4 in C-PCM water, in PySCF, 5 runs (2 to 13 atoms): 12 to 197 s each on 4 vCPUs (AMD EPYC, Intel Xeon).", "vibrations by B3LYP-D4 in C-PCM water, in PySCF, 4 runs (2 to 13 atoms): 7 to 176 s each on 4 vCPUs (AMD EPYC, Intel Xeon).", "search by a learned potential (OrbMol-v2) plus a model of solvation, 3 runs (2 to 10 atoms): 11 to 236 s each on 4 vCPUs (AMD EPYC).", "def2-TZVPD single points in PySCF, in four functionals in SMD water, and in ωB97M-V also in C-PCM and a vacuum, 12 runs (2 to 26 atoms): 11 to 1,207 s each on 4 vCPUs (AMD EPYC)."]}